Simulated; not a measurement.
{"property": "core-level binding energies and their shifts (XPS)", "surface": "bare MgO(100)", "species": "O (oxygen atom), adsorbed whole. It is bonded to 2 Mg and 1 O of the surface.", "structure_from": "r²SCAN+rVV10 in our DFT code relaxed it, after a search with a learned potential. It's the lowest structure found in which the adsorbate stays whole, and its reactions, which may lead lower, weren't searched for. In that functional it lies at -2.17 eV from the clean slab and the free adsorbate.", "series": ["Core levels after adsorption of single atoms on bare MgO(100), changing the element", "Core levels after adsorption of OHx on bare MgO(100), changing the number of H", "Core levels after adsorption of O on bare oxides, changing the oxide"], "slab": "The slab was cut from the bulk crystal, with 3 planes, of which the lowest is held. Its back is bare and relaxed. Here its cell has 48 Mg and 49 O in all, on 1.41 nm², which makes 0.71 of the added species per nm².", "definition": "A binding energy is the energy that takes one electron out of that atom's core shell, with the other electrons relaxed and the nuclei held, as in the main line of an X-ray photoelectron spectrum (XPS). It counts from the clean face's vacuum level, with the substrate's own lines held where they are on the clean face, as spectra are aligned in practice. A measured spectrum counts from the sample's Fermi level, and so lies several eV lower, so it's the distances between the lines here, the substrate's included, that compare with one. A shift is this line less the other, so that a positive one is a higher binding energy. Its initial-state part is the change in the depth of the shell's Kohn–Sham level without a hole, and its final-state part is the rest, which is negative where the hole is better screened. Satellites, multiplets and vibrations are left out.", "method": "Plane-wave PAW DFT in VASP 6.6.1, in r²SCAN, HSE06 and PBEsol, all on that one structure, with a cutoff of 450 eV, real-space projectors, Gaussian smearing of 0.05 eV, the Γ point, and the Coulomb kernel cut off across the vacuum. The PAW files are Mg_GW and O. Each energy is the difference of two self-consistent total energies, with and without the hole (ΔSCF). The hole is spherical and has no spin, and the rest of the core is frozen. The runs have no spin. The electron leaves the slab. Our own classical correction turns the thin slab, with a hole in every cell, into a thick solid with one hole. It treats the hole as a charge in a layered dielectric (after Komsa and Pasquarello, Phys. Rev. Lett. 110, 095505, 2013), whose permittivity is the slab's own answer to a field in r²SCAN. With a hole the bands' fillings are held, with few or no empty bands, so VASP's warnings of too few bands and of their order are expected. The energy is minimised until a step gains under 3 meV, or for at most 16 steps (twice, if those still gain over 30), in PBEsol from the ground state's orbitals, and then in each other functional from the last one's. That aims at the state which grows out of the ground state, though where the hole pulls an empty level down, electrons can drift into it. Charges are Bader's, from critic2, and count the hole's own. They're only a rough guide to a shift, since a hole makes its atom's basin swell, and the border between two atoms of one element moves easily. So a species' gain of Bader electrons overstates what the hole draws from the slab, most of all where its atom is bonded to the surface. A bond here is a distance within about 0.4 Å of the sum of two covalent radii.", "scale": "The calculation gives only differences, so each functional is made to match one measured line of each element, which no shift depends on: O 1s at 539.9 eV in H2O gas (as given by Ozaki et al., 2016); Mg 2p3/2 at 49.5 eV from the Fermi level in magnesium (as given by the X-Ray Data Booklet), with HSE06 made to match r²SCAN on MgCp2 gas instead. ", "known_errors": "Our lab check was on OH, water and small molecules on oxides, half of them on TiO₂. r²SCAN missed 14 measured shifts between two lines of one element in one sample by 0.30 eV on average, or 11% of their mean size (HSE06 by 0.31 eV and PBEsol by 0.29 eV), and by 1.1 at most, and had the right sign in 14 of the 14 of 0.2 eV or more. It missed 4 distances between lines of unlike elements by 0.34 eV on average, or 0.16% (HSE06 by 0.26 eV and PBEsol by 0.53 eV), and by 0.5 at most. That met our own marks. The scale of Mg is set in a metallic crystal, and carries over to other materials less well. On such scales r²SCAN's binding energies of gases were off from measurements by -0.1 to +0.1 eV for Sn, -1.2 to -0.3 eV for Ti, -1.1 to -0.3 eV for Cr, +0.3 to +0.4 eV for Fe and +0.2 to +0.9 eV for Co (at most 0.3%), and no other element was tested. A distance between such a line and another element's has that error too, and shifts between like compounds should be surer. On the molecules by which we chose the PAW files, r²SCAN's shifts differed on average from those of all-electron PySCF, whose whole core relaxes, by 0.03 eV for O (2%; 8 molecules; 0.05 eV in the final-state part alone) and 0.29 eV for Mg (12%; 4 molecules; 0.07 eV in the final-state part alone). In tests on a few insulators and semiconductors, a line moved by 0.03 eV on average and 0.16 at most with the holes twice as far apart, at the same coverage (21 holes, in PBEsol); by 0.03 eV on average and 0.10 at most with a thicker slab (9 holes, in PBEsol); by 0.01 eV on average and 0.08 at most with a finer k-mesh (15 holes, in PBEsol); by 0.03 eV on average and 0.13 at most with a cutoff of 600 eV and exact projectors (9 holes, in r²SCAN). Between our thin slabs of one compound, the distance of the substrate's own lines from each other varies by up to about 0.4 eV (0.7 in SrTiO₃). No shift of a surface species from a free molecule was checked against measurements, and such a one also has the error of the face's vacuum level. The lines are for this coverage, and include the field of the species in the other cells. In three PBEsol tests outside metals, a quarter of the coverage moved a line by 0.14 to 0.37 eV, or 14 to 27% of the species' change to the vacuum level. A line also depends on its structure: bonds 0.02 Å shorter moved one molecule's Hf 4f by 0.22 eV.", "substrate": {"about": "Its own lines are of a hole on one atom near the clean slab's middle, which is only 2 Å under its outermost atoms, moved by their initial-state shifts to the mean of that element's atoms there.", "binding_energy_eV": {"Mg 2p3/2": {"r²SCAN": 53.14, "HSE06": 53.14, "PBEsol": 53.01}, "O 1s": {"r²SCAN": 533.87, "HSE06": 533.69, "PBEsol": 534.04}}, "electronic_permittivity_in_the_slab's_middle_in_r²SCAN": 3.2, "change_of_the_vacuum_level_from_the_clean_face's_in_r²SCAN_eV": 0.25}, "lines": [{"line": "O 1s", "atom": "O1", "which_is": "O, bonded to O and 2 Mg of the surface", "atoms_like_it_with_itself": 1, "bond_lengths_ang": {"surface O": [1.51], "surface Mg": [2.07, 2.07]}, "height_over_the_clean_face's_outermost_heavy_atom_ang": 1.2, "doubt": "Its energy was slow to settle, probably as electrons drifted into a level that the hole pulls down. So every functional's value may include some or all of that transfer, and a measured line may be split, or lie higher. ", "binding_energy_eV": {"r²SCAN": 535.54, "HSE06": 535.7, "PBEsol": 535.64}, "shifts": [{"from": "the substrate's own line", "eV": {"r²SCAN": 1.67, "HSE06": 2.0, "PBEsol": 1.6}, "initial-state_part_in_r²SCAN_eV": 1.69, "final-state_part_in_r²SCAN_eV": -0.02}, {"from": "free H2O's O bonded to 2 H", "eV": {"r²SCAN": -4.36, "HSE06": -4.2, "PBEsol": -4.26}, "initial-state_part_in_r²SCAN_eV": -0.88, "final-state_part_in_r²SCAN_eV": -3.48}], "in_r²SCAN": {"bader_charge_without_and_with_the_hole_e": [-0.76, -0.41], "species'_gain_of_bader_electrons_with_the_hole": 0.65, "correction_for_the_hole's_images_already_included_eV": 1.89}}, {"line": "Mg 2p3/2", "atom": "Mg2", "which_is": "surface Mg bonded to 5 O, and to O of the species", "atoms_like_it_with_itself": 2, "bond_lengths_ang": {"O": [2.05, 2.12, 2.14, 2.17, 2.32], "species O": [2.07]}, "height_over_the_clean_face's_outermost_heavy_atom_ang": 0.1, "binding_energy_eV": {"r²SCAN": 53.97, "HSE06": 54.04, "PBEsol": 53.82}, "shifts": [{"from": "the substrate's own line", "eV": {"r²SCAN": 0.83, "HSE06": 0.9, "PBEsol": 0.81}, "initial-state_part_in_r²SCAN_eV": 0.52, "final-state_part_in_r²SCAN_eV": 0.31}], "in_r²SCAN": {"bader_charge_without_and_with_the_hole_e": [1.68, 2.27], "correction_for_the_hole's_images_already_included_eV": 1.85}}, {"line": "O 1s", "atom": "O3", "which_is": "surface O bonded to 5 Mg, and to O of the species", "atoms_like_it_with_itself": 1, "bond_lengths_ang": {"Mg": [2.05, 2.05, 2.09, 2.32, 2.32], "species O": [1.51]}, "height_over_the_clean_face's_outermost_heavy_atom_ang": -0.1, "doubt": "Its energy was slow to settle, probably as electrons drifted into a level that the hole pulls down. So every functional's value may include some or all of that transfer, and a measured line may be split, or lie higher. ", "binding_energy_eV": {"r²SCAN": 536.24, "HSE06": 536.18, "PBEsol": 536.41}, "shifts": [{"from": "the substrate's own line", "eV": {"r²SCAN": 2.37, "HSE06": 2.48, "PBEsol": 2.37}, "initial-state_part_in_r²SCAN_eV": 2.2, "final-state_part_in_r²SCAN_eV": 0.17}], "in_r²SCAN": {"bader_charge_without_and_with_the_hole_e": [-0.99, -0.57], "correction_for_the_hole's_images_already_included_eV": 1.87}}], "agreement_of_the_functionals": {"shifts_whose_sign_they_agree_on": 4, "shifts_whose_sign_they_disagree_on": 0, "their_mean_span": "0.19 eV, or 8% of the shifts' mean size"}, "clean_face's_top_atoms'_binding_energies_in_r²SCAN_eV": ["O bonded to 5 Mg, 0.0 Å deep: 533.71", "Mg bonded to 5 O, 0.0 Å deep: 53.87"], "structure": {"about": "In Å, with z along the outward normal. The atoms with lines are numbered, and the rest of the species and the slab's nearest atoms follow.", "cell_ang": [[11.866, 0.0, 0.0], [0.0, 11.866, 0.0], [0.0, 0.0, 16.0]], "atoms": ["O1 0.00 0.00 0.00", "Mg2 1.50 -0.93 -1.09", "O3 0.00 0.84 -1.26", "Mg -1.55 2.18 -1.20", "Mg 1.55 2.18 -1.20", "O 2.97 -2.35 -1.16", "Mg -1.50 -0.93 -1.09", "Mg 0.00 0.61 -3.34", "O 0.00 -2.42 -1.23", "O 2.96 0.63 -1.16", "O 1.47 -0.85 -3.26", "O 0.00 3.62 -1.17", "O -1.48 2.11 -3.28", "O 1.48 2.11 -3.28", "Mg 1.48 -3.85 -1.22", "Mg 4.45 -0.86 -1.20", "O -2.96 0.63 -1.16", "Mg 2.96 -2.34 -3.28", "Mg 0.00 -2.35 -3.28", "O -1.47 -0.85 -3.26", "Mg 2.96 0.62 -3.27", "Mg 0.00 3.59 -3.28", "Mg -2.96 0.62 -3.27"]}, "run_times": ["the ground state of a slab in VASP, in PBEsol and then r²SCAN and then HSE06, with its answer to a field (97 atoms): 481 s on 16 vCPUs (Intel Xeon).", "a core hole of a slab in VASP, in PBEsol and then r²SCAN and then HSE06, 3 runs (97 atoms): 336 to 463 s each on 16 vCPUs (AMD EPYC)."]}